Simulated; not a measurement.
{"material": "amorphous SiO₂/largely crystalline HfO₂ with an oxide layer of 50% Mg and 50% Sc", "family": "dipole layers between amorphous silica and largely crystalline hafnia", "design": {"dopant": "Sc", "codopant": "Mg", "share": 50}, "added_cations_1e14_per_cm2": {"Mg": 3.63, "Sc": 3.63}, "method": "Learned potentials made this structure. NEP89 quenched the two films, and PET-MAD relaxed them, and then, with every mass set to 25 u, melted the middle of the stack at 5000 K, held it at 3200 K for 4.5 ps, cooled it to 1400 K in 9 ps and then to 100 K, and relaxed it. r²SCAN at 500 eV (PAW, Γ point, dipole correction) then relaxed it for up to 12 steps, towards 0.12 eV/Å. Atoms tagged 0 stayed where the potentials put them, and those tagged 2 moved as one body. The undoped stacks' and crystalline oxides' values were calculated beforehand in the DFT code, with the same PAW files. A threshold shift is the vacuum step of a blank, which is the same stack with a layer of HfO₂, less this stack's.", "check_against_measurements": "This method missed its check: for six elements, differences between mean shifts were 0.32 V off, where 0.25 was allowed and predicting no change gives 0.44. That supports a large change's direction, and not its size. The other quantities are unchecked. Measured with Sc alone, in other stacks: −0.05 V for a whole film of its oxide, with fixed charge taken out (Adachi et al., ECS Transactions 11(4), 157, 2007).", "limits": "There is no silicon channel, gate metal or fixed charge, and the layer was put at the interface by hand. The potentials have no explicit long-range electrostatics. PET-MAD's energies favour large dipoles more than r²SCAN's do, so it probably exaggerates differences between layers. The slab's free faces can set its gap. The melt's height is fixed by an assumed volume for each oxide, which the added thickness mostly repeats.", "note": "This is one small glass. Its step scatters from glass to glass by 0.6 to 1.2 V, depending on the layer, so only the mean of many is a prediction. A state's shares are as the DFT code divides it among the atoms, and another division would give other shares.", "zero_of_the_shifts": "The blank only adds HfO₂ to HfO₂, which should shift nothing, yet its vacuum step lies 0.26 ± 0.05 V from that of the stack with no layer, for an unknown cause. So the zero of these shifts is unsure by about that much, and those from the blank were mostly more negative than the measured ones.", "threshold_shift_of_all_cells_V": {"mean": -0.277, "standard_error": 0.072, "cells": 128, "mean_from_the_stack_with_no_layer": -0.012}, "r2SCAN": {"vacuum_step_hafnia_less_silica_eV": -2.695, "slab_gap_eV": 3.0, "highest_filled_state_shares": {"Si": 0.04, "O": 0.95, "Hf": 0.0, "Sc": 0.0, "Mg": 0.01}, "lowest_empty_state_shares": {"Si": 0.0, "O": 0.38, "Hf": 0.58, "Sc": 0.04, "Mg": 0.0}, "threshold_shift_V": 1.094, "largest_force_left_eV_per_angstrom": 0.392, "dopants": {"Mg": {"effective_coordination_number": 3.81, "oxygen_bond_angstrom": 1.974, "share_of_its_oxygens_on_Si": 0.93, "share_of_its_oxygens_on_Hf": 0.13}, "Sc": {"effective_coordination_number": 4.71, "oxygen_bond_angstrom": 2.071, "share_of_its_oxygens_on_Si": 0.47, "share_of_its_oxygens_on_Hf": 0.65}}, "Si_O_Si_bridges": 38, "oxygens_on_one_Si": 20, "O_O_bonds": 0}, "structure_from_the_learned_potentials": {"cell_angstrom": [10.5, 10.5, 28.0], "elements": "Si Si Si Si O Si O O O O O O O O Si O Si O O O O Si Si O Si O Si Si O Si O Si O O Si O O Si Si O Si O O O Si O Si O O O O O O O O Si O O O Si O O O O O O Si O O O Si O O O O Hf Hf Hf O O Hf O Hf O Hf O O Hf O O Hf Hf O O Hf Hf O O Hf Hf O O O O Hf O O Hf O Hf O O Hf O O O O O O O Hf O O O O Hf Hf O O O O O Hf Hf O O O O O O O O Hf Hf O Sc O O O Mg Mg Mg Mg Sc O O Sc O O Sc O O", "tags": "101101010100101010011001100100000010100100011100110111110010110101011110122222222111122111122121111111221112212121212212111211212211122212122222111111111111111111", "positions_angstrom": [[5.33, 9.562, 11.752], [0.029, 0.477, 6.052], [3.605, 3.622, 14.49], [1.305, 1.052, 9.677], [0.359, 4.674, 5.413], [8.939, 1.645, 10.125], [9.82, 3.483, 7.435], [7.176, 8.951, 15.171], [0.684, 6.24, 7.623], [4.399, 0.138, 12.599], [0.181, 1.954, 5.401], [3.672, 9.9, 7.704], [10.198, 7.617, 9.788], [10.15, 7.222, 5.424], [4.499, 3.932, 9.388], [7.643, 7.976, 5.502], [10.275, 6.268, 8.983], [6.54, 6.491, 7.3], [8.519, 3.264, 5.132], [4.898, 10.103, 10.205], [6.857, 10.057, 12.087], [5.299, 6.483, 8.312], [2.772, 0.63, 7.103], [2.464, 2.68, 15.164], [7.744, 0.706, 12.793], [7.267, 3.893, 7.354], [9.726, 9.904, 8.573], [1.753, 4.855, 10.847], [4.418, 3.445, 7.803], [9.18, 8.419, 5.928], [9.658, 9.838, 5.253], [4.358, 3.107, 6.233], [4.987, 6.878, 5.221], [2.139, 1.494, 8.331], [1.156, 9.114, 13.865], [1.559, 10.446, 6.261], [5.016, 8.074, 12.088], [0.732, 6.16, 5.993], [6.57, 6.749, 5.712], [5.259, 7.997, 8.851], [3.713, 6.039, 5.884], [9.44, 8.628, 7.548], [3.912, 6.239, 7.488], [5.089, 2.884, 10.498], [4.07, 9.074, 9.113], [2.859, 8.407, 9.834], [8.556, 4.02, 8.309], [9.779, 0.637, 7.497], [3.065, 5.079, 13.93], [0.758, 9.07, 12.376], [2.232, 6.563, 5.491], [0.009, 1.974, 9.967], [5.389, 5.3, 9.417], [6.85, 1.824, 13.657], [8.227, 2.972, 9.509], [1.578, 5.223, 13.224], [7.074, 5.351, 5.061], [8.817, 5.601, 8.632], [8.43, 1.633, 11.661], [9.993, 3.36, 5.824], [0.5, 5.127, 9.935], [9.359, 4.829, 17.481], [3.708, 4.437, 5.536], [0.67, 10.033, 9.342], [3.584, 1.677, 6.144], [1.281, 3.979, 12.208], [7.146, 3.866, 5.73], [3.009, 4.322, 10.013], [2.234, 1.033, 10.93], [8.633, 0.108, 9.587], [5.661, 8.58, 15.469], [5.812, 2.971, 5.499], [2.881, 3.26, 18.427], [0.766, 6.659, 22.886], [7.77, 6.659, 22.879], [4.269, 0.04, 21.408], [6.018, 2.705, 22.509], [7.769, 0.042, 21.41], [6.019, 4.175, 21.116], [9.521, 6.704, 20.923], [9.518, 2.704, 22.515], [4.299, 0.431, 19.03], [3.861, 9.536, 17.505], [8.15, 2.389, 18.446], [7.438, 4.128, 17.831], [6.02, 6.703, 20.923], [9.519, 4.176, 21.125], [2.227, 1.485, 18.737], [4.694, 4.11, 15.599], [4.288, 5.636, 19.236], [7.962, 1.547, 15.427], [7.769, 5.29, 21.406], [7.765, 3.852, 22.936], [0.854, 5.905, 19.304], [0.769, 5.292, 21.411], [6.396, 5.491, 14.98], [5.666, 3.213, 18.339], [0.758, 0.081, 19.347], [8.873, 8.48, 16.135], [4.136, 4.425, 17.573], [10.323, 7.309, 17.104], [7.5, 3.757, 15.804], [2.515, 1.456, 20.926], [2.518, 9.428, 21.125], [9.501, 6.438, 18.703], [2.285, 8.348, 17.431], [0.585, 5.556, 14.452], [0.767, 0.042, 21.412], [6.02, 1.452, 20.926], [6.072, 7.114, 18.719], [2.515, 6.706, 20.928], [8.229, 6.336, 15.287], [4.269, 5.291, 21.407], [2.63, 0.6, 16.988], [4.27, 6.657, 22.881], [7.715, 0.038, 19.302], [9.518, 9.427, 21.12], [4.27, 3.85, 22.934], [2.357, 7.993, 14.266], [6.02, 9.424, 21.119], [6.241, 1.293, 18.66], [6.479, 1.0, 16.732], [7.648, 5.546, 19.31], [0.768, 1.41, 22.886], [7.981, 7.794, 18.06], [9.516, 0.851, 18.626], [2.518, 2.704, 22.512], [0.487, 2.02, 17.758], [7.767, 9.101, 22.936], [0.766, 9.102, 22.937], [9.211, 0.007, 16.769], [6.209, 4.861, 13.232], [2.633, 6.872, 18.841], [2.517, 7.955, 22.513], [4.269, 9.099, 22.935], [0.769, 3.852, 22.939], [1.657, 0.109, 14.414], [7.769, 1.409, 22.885], [4.258, 8.173, 19.1], [4.268, 1.408, 22.88], [2.519, 4.177, 21.122], [9.518, 1.455, 20.929], [6.019, 7.953, 22.509], [9.518, 7.953, 22.509], [0.036, 8.583, 14.974], [0.914, 1.539, 15.809], [4.502, 9.756, 15.406], [4.2, 2.636, 13.372], [5.192, 7.181, 14.783], [5.897, 3.183, 12.402], [3.834, 7.124, 13.185], [4.045, 1.295, 10.964], [1.161, 8.512, 10.627], [1.47, 7.143, 15.89], [2.038, 6.199, 11.925], [6.0, 5.666, 17.266], [9.454, 4.68, 15.49], [9.758, 2.611, 15.319], [8.714, 0.291, 14.017], [3.58, 0.744, 14.236], [2.703, 5.832, 17.062], [5.562, 8.388, 17.105]]}, "structure_after_r2SCAN": {"cell_angstrom": [10.5, 10.5, 28.0], "elements": "Si Si Si Si O Si O O O O O O O O Si O Si O O O O Si Si O Si O Si Si O Si O Si O O Si O O Si Si O Si O O O Si O Si O O O O O O O O Si O O O Si O O O O O O Si O O O Si O O O O Hf Hf Hf O O Hf O Hf O Hf O O Hf O O Hf Hf O O Hf Hf O O Hf Hf O O O O Hf O O Hf O Hf O O Hf O O O O O O O Hf O O O O Hf Hf O O O O O Hf Hf O O O O O O O O Hf Hf O Sc O O O Mg Mg Mg Mg Sc O O Sc O O Sc O O", "tags": "101101010100101010011001100100000010100100011100110111110010110101011110122222222111122111122121111111221112212121212212111211212211122212122222111111111111111111", "positions_angstrom": [[5.568, 9.349, 11.54], [0.029, 0.477, 6.052], [4.307, 3.319, 14.085], [1.367, 1.029, 9.71], [0.359, 4.674, 5.413], [8.941, 1.627, 10.161], [9.82, 3.483, 7.435], [7.962, 8.508, 14.841], [0.684, 6.24, 7.623], [4.646, -0.226, 12.544], [0.181, 1.954, 5.401], [3.672, 9.9, 7.704], [10.26, 7.568, 9.812], [10.15, 7.222, 5.424], [4.552, 3.89, 9.336], [7.643, 7.976, 5.502], [10.295, 6.231, 8.989], [6.54, 6.491, 7.3], [8.519, 3.264, 5.132], [5.038, 10.082, 10.134], [7.111, 9.777, 11.951], [5.299, 6.483, 8.312], [2.772, 0.63, 7.103], [3.225, 2.386, 14.856], [7.872, 0.424, 12.77], [7.267, 3.893, 7.354], [9.726, 9.904, 8.573], [1.825, 4.729, 10.753], [4.418, 3.445, 7.803], [9.18, 8.419, 5.928], [9.658, 9.838, 5.253], [4.358, 3.107, 6.233], [4.987, 6.878, 5.221], [2.139, 1.494, 8.331], [1.87, 8.822, 13.723], [1.559, 10.446, 6.261], [5.38, 7.811, 11.702], [0.732, 6.16, 5.993], [6.57, 6.749, 5.712], [5.329, 8.017, 8.774], [3.713, 6.039, 5.884], [9.44, 8.628, 7.548], [3.912, 6.239, 7.488], [5.229, 2.793, 10.306], [4.145, 9.087, 9.069], [2.966, 8.363, 9.786], [8.556, 4.02, 8.309], [9.779, 0.637, 7.497], [3.718, 4.759, 13.527], [1.212, 8.912, 12.331], [2.232, 6.563, 5.491], [0.03, 1.898, 10.134], [5.382, 5.302, 9.431], [6.968, 1.122, 13.972], [8.273, 2.99, 9.559], [2.125, 4.98, 13.09], [7.074, 5.351, 5.061], [8.817, 5.601, 8.632], [8.152, 1.629, 11.638], [9.993, 3.36, 5.824], [0.525, 5.055, 9.926], [10.147, 4.378, 17.209], [3.708, 4.437, 5.536], [0.675, 10.032, 9.349], [3.584, 1.677, 6.144], [1.517, 3.8, 12.139], [7.146, 3.866, 5.73], [3.042, 4.158, 9.916], [2.372, 0.998, 10.9], [8.644, 0.106, 9.61], [6.454, 8.071, 15.116], [5.812, 2.971, 5.499], [3.653, 2.838, 18.137], [1.598, 6.266, 22.621], [8.601, 6.266, 22.614], [5.101, -0.353, 21.144], [6.85, 2.312, 22.244], [8.6, -0.351, 21.145], [6.85, 3.782, 20.852], [10.353, 6.311, 20.659], [10.35, 2.311, 22.251], [5.108, -0.016, 18.866], [4.849, 9.138, 17.228], [8.91, 1.842, 17.829], [8.213, 3.694, 17.542], [6.852, 6.31, 20.658], [10.351, 3.782, 20.86], [3.086, 1.022, 18.406], [5.4, 3.772, 15.217], [5.098, 5.198, 18.956], [8.56, 1.042, 15.361], [8.601, 4.897, 21.141], [8.596, 3.459, 22.672], [1.702, 5.49, 19.042], [1.601, 4.899, 21.147], [7.154, 5.019, 14.652], [6.45, 2.775, 18.057], [1.58, -0.331, 19.07], [9.586, 7.947, 15.89], [4.9, 4.005, 17.264], [11.134, 6.94, 16.946], [8.203, 3.296, 15.535], [3.347, 1.063, 20.662], [3.349, 9.035, 20.86], [10.338, 5.966, 18.451], [3.186, 8.021, 17.21], [1.341, 5.238, 14.471], [1.598, -0.351, 21.147], [6.852, 1.059, 20.661], [6.894, 6.636, 18.426], [3.347, 6.313, 20.663], [8.982, 5.896, 15.075], [5.1, 4.898, 21.143], [3.736, 0.281, 16.672], [5.102, 6.264, 22.617], [8.554, -0.333, 19.074], [10.349, 9.034, 20.855], [5.101, 3.457, 22.67], [3.022, 7.629, 14.022], [6.851, 9.031, 20.854], [7.01, 0.874, 18.465], [6.99, 0.274, 16.627], [8.462, 5.076, 19.05], [1.6, 1.017, 22.622], [8.775, 7.326, 17.83], [10.332, 0.37, 18.279], [3.35, 2.311, 22.247], [1.328, 1.493, 17.398], [8.599, 8.708, 22.672], [1.597, 8.709, 22.672], [9.834, -0.485, 16.503], [7.079, 4.41, 12.901], [3.491, 6.506, 18.582], [3.349, 7.562, 22.248], [5.101, 8.706, 22.671], [1.6, 3.459, 22.674], [2.471, -0.257, 14.34], [8.6, 1.016, 22.621], [5.173, 7.756, 18.837], [5.1, 1.015, 22.616], [3.35, 3.784, 20.858], [10.35, 1.062, 20.665], [6.851, 7.56, 22.244], [10.349, 7.56, 22.245], [0.788, 8.25, 14.862], [1.641, 1.253, 15.418], [5.284, 9.204, 15.111], [4.855, 2.362, 12.93], [5.98, 6.707, 14.373], [6.538, 3.017, 11.72], [4.439, 6.78, 12.915], [4.174, 1.301, 11.201], [1.272, 8.482, 10.519], [2.256, 6.838, 15.719], [2.322, 6.003, 11.803], [6.798, 5.174, 16.968], [10.194, 4.201, 15.23], [10.424, 2.166, 15.075], [9.193, 0.157, 13.658], [4.484, 0.438, 14.317], [3.535, 5.474, 16.815], [6.379, 7.783, 16.743]]}, "run_times": ["melt and quench of 2 cells with the learned potential PET-MAD, 64 runs (162 atoms): 2,001 to 4,975 s each on 4 vCPUs (AMD EPYC, Intel Xeon).", "r²SCAN relaxation, 128 runs (162 atoms): 108 to 693 s each on 16 vCPUs (AMD EPYC, Intel Xeon).", "HSE06 single point, 4 runs (162 atoms): 415 to 692 s each on 16 vCPUs (AMD EPYC)."]}